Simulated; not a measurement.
{"defect": "a vacancy of Si", "passivant": "4 H", "place": "3.1 Å into the Si from interface 1, the upper (001) face of Si under HfSiO₄", "stack": "HfSiO₄ on Si(001)", "series": ["H at one Si vacancy (at Si87, a vacancy of Si) in a stack of HfSiO₄ on Si(001), by the number of passivating atoms"], "model": "The clean cell has 234 atoms and is 10.9 × 10.9 Å in the plane. It repeats 17 Å of Si and 16 Å of amorphous HfSiO₄, with no vacuum. The cell is a periodic stack of 17 Å of Si(001), at its own r²SCAN lattice in the plane, and 16 Å of amorphous HfSiO₄, of about 5.5 g/cm³. The channel's two faces have 24 Si–O and 4 Si–H bonds, and 2 Si–Si between their own atoms. The film has just enough oxygen to close every shell. The learned potentials NEP89 and PET-MAD melted the film and cooled it over about 160 ps, with restraints that kept the faces' chosen bonds, the layers and a small dipole, and kept it from crystallising. It was chosen from several such quenches for a clean gap and a weak field in the channel, in r²SCAN. r²SCAN made and undid 24 defects in it, to let it settle, and relaxed its atoms and its period. A real interface has many local structures, and this is only one model.", "method": "Plane-wave PAW DFT in our DFT code, with waves that fade out about a cutoff of 510 eV and end at 561, the one k-point (¼, ¼, ¼) and 0.01 eV of Gaussian smearing. The meta-GGA r²SCAN and the screened hybrid HSE06 each relaxed all the atoms, at a fixed lattice. The learned potential PET-MAD, which knows no charge, relaxed 70 starts of the bare defect and 60 with the passivant, and proposed their forms. Rough neutral single points, and then the relaxed states' orbitals, suggested which charges could be stable with the Fermi level between about -0.3 and 1.4 eV on HSE06's scale below. No charge past ±4 was tried, nor past ±2 in a cell that differs from the clean one only by an O atom or an added H. r²SCAN relaxed the likeliest forms, and any that were built by rule, with the charge +2, +1, 0, −1, −2, −3 or −4 when bare and +2, +1 or 0 with the passivant. In each charge that the bare defect or the passivated one held, it also relaxed any new form among the lowest two that another learned potential found from those forms and 32 or more distortions. For the bare and the passivated defect that search had two rounds, whose starts and forms are counted together, repeats included. The second had more and other distortions, and handed up to twice as many forms to r²SCAN. HSE06 relaxed the lowest of them, and further starts. Each charge's lowest state was then solved again with a free spin and a search for lower electronic states. A charge counts only if it stays at the defect, and its periodic images are removed by this study's own solution of Komsa and Pasquarello's model for layered dielectrics. The single points are only of the charges that HSE06 holds. So small a cell can't show a shallow level. A layer's band edges are calculated apart, in the same functional on a k-mesh, and lined up by the potential at its inner atoms. They are the bulk material's, and lack a thin layer's confinement, though a monolayer's are those of the lone sheet. A crystal's have r²SCAN's shift from spin–orbit coupling, which nothing else has, and a glass's lie in the tails of its bands. No energy has vibrations or temperature.", "known_errors": "Against 10 measured activation energies of H₂'s reaction with dangling bonds and of the H's loss, with zero-point terms, HSE06 was 0.35 eV off on average (16% of their size). That missed our marks, but beat predicting no change between like cases. The others' mean misses were: HISS 0.36 eV (17%), r²SCAN 0.39 eV (18%). At the Si and Ge of a channel, its barriers counted from H₂ in the gas were on average 0.33 eV too low (21%), and its energies to free an H atom 0.48 eV too high (18%). Some of the measured barriers count from H₂ dissolved in the oxide, which could move that first error by 0.1 eV (6%) either way. Those are all in Si, SiGe, SiC or SiO₂, and no other material's, passivant's or step's energy was checked. r²SCAN's anharmonic X–H stretches were on average 2.6% from 12 measured ones, some of them on free surfaces. That failed our check, as it did no better between like cases than predicting no change. Against 10 measured levels of dangling bonds at Si and SiC under SiO₂, HSE06 was 0.58 eV off on average (28% of the gap). That failed our check, as it did no better between like cases than predicting no change. On Si its +1/0 levels were on average 0.31 eV too low (28%), and its 0/−1 levels 0.13 eV too high (12%). On SiC those of a C adatom over a second-layer C, which may not be the measured centre, were 2.01 eV too high (62%). Against 46 measured levels of main-group defects in bulk crystals, placed in the middle of such stacks' channels, HSE06 gave a value for 43, and was 0.13 eV off on average (7% of the gap). That missed our marks, but beat predicting no change between like cases. Against 24 measured levels of transition metals placed likewise, HSE06 was 0.18 eV off on average (13% of the gap). That passed our check. Against 9 measured levels in insulators, which are less surely assigned, HSE06 gave a value for 7, and was 0.54 eV off on average (8% of the insulator's calculated gap), mostly too low. That missed our marks, but beat predicting no change between like cases. Against 36 measured valence offsets at insulators, HSE06 was 0.73 eV off on average (36% of their size), mostly too low. That missed our marks, but beat predicting no change between like cases. HSE06's isotropic hyperfine couplings were a median of 22% from 9 measured ones. That missed our marks, but beat predicting no change between like cases. A 4×4 k-mesh moved r²SCAN's formation energies of seven defects by up to 0.03 eV (about 1%) in a stack on Si that is 12 Å wide, and a Si vacancy's by 0.18 eV (about 5%) in one of 11 Å. The search for forms had one round unless the method says two, and it can miss a lower one, above all in a glass. After one round, a harder search put some charge over 0.1 eV lower in r²SCAN in 18 of 70 random defects, by 0.55 eV on average (19% of those formation energies) and up to 1.3. After two, a third round did so in 8 of 50 others, by 0.47 eV on average (23% of those formation energies) and up to 1.0. A state with fewer than two unpaired electrons had our DFT code's light search for lower electronic states, and its standard one lowered none of 180 such states. In 139 defects, VASP's r²SCAN levels on the same structures differed by 0.02 eV on average (0.8% of the first layer's HSE06 gap). In 73 cases drawn at random, a wider search from another seed found a passivated form over 0.1 eV lower in r²SCAN for 21, by up to 3.44 eV (74% of its binding energy). In 69 cases, VASP's r²SCAN binding energy on the same structures differed by 0.03 eV on average (0.5%).", "notes": ["The lone interstitial: In HSE06's charge +1 it brings the new bonds Si44–H235 and Si55–H235. In HSE06's charge −1 it brings the new bond Si44–H235.", "Bare: In r²SCAN charge −2 lies 0.35 eV lower, by its relaxation alone, once the defect has moved to a site nearby, which isn't counted here.", "Bare: In HSE06 these atoms have left their sites in the clean stack, by up to 2.2 Å: in charge 0 and −1, Si92 and Si103. The energies and levels of such a charge include that rearrangement.", "Bare: In HSE06's charge 0 and −1 one of the stack's own H atoms has left its bond (Si103–H114), which makes another defect. Its energy and levels include that reaction.", "Bare: At a level outside the gap of Si, one of the two charges would in time give its carrier to those bands. It stays at the defect here, since this thin cell's gap is wider or its own atoms hold it.", "With the passivant: Other charges were tried only in r²SCAN, which gave none that HSE06 took up. This cell can't show a shallow level.", "Bare: In a separate study of the same states, a cell of twice the area moved HSE06's level 0/−1 by +0.12 eV (11% of the gap). So the levels aren't converged to better than that."], "conventions": "Edges, levels and orbitals count from each functional's own valence edge of Si, where that layer comes nearest to the bare defect, though a lone interstitial inside that layer counts from the edge at its own place. A built-in field makes that edge vary with depth, which moves any energy that changes the charge. A binding energy is what it takes to remove the passivant, and a reaction energy is negative where passivation gives energy off. An energy at an edge or at mid-gap has the Fermi level there in Si, and each defect in its lowest held charge. Atoms keep their numbers in the clean stack, added ones follow those, and z runs across the layers. Each near atom is at its periodic image nearest the defect, so a bond may cross the cell's edge. An IAO charge is an atom's charge in our DFT code's intrinsic atomic orbitals.", "band_edges_eV": {"HSE06": {"Si": {"valence": 0.0, "conduction": 1.13}, "amorphous HfSiO₄": {"valence": -2.79, "conduction": 3.11}}, "HISS": {"Si": {"valence": 0.0, "conduction": 1.41}, "amorphous HfSiO₄": {"valence": -3.2, "conduction": 3.54}}, "TASK": {"Si": {"valence": 0.0, "conduction": 1.0}, "amorphous HfSiO₄": {"valence": -2.54, "conduction": 3.18}}, "r²SCAN": {"Si": {"valence": 0.0, "conduction": 0.76}, "amorphous HfSiO₄": {"valence": -2.24, "conduction": 2.51}}, "G₀W₀ from HSE06, in the bulk crystal, on HSE06's scale, with no like correction to the defect's levels": {"known_error": "G₀W₀'s edges aren't shown to be better than the hybrids'. It has no vertex terms or vibrations, its gap of Si is 1.41 eV, or 26% over the 1.12 measured at room temperature, and a start from r²SCAN made seven crystals' gaps 6 to 15% narrower.", "Si": {"valence": -0.55, "conduction": 0.86}}}, "binding_energy_eV": {"against 4 free H atoms": {"with both in charge 0": {"HSE06": 10.52, "HISS": 10.89, "r²SCAN": 10.83}, "at the valence edge": {"HSE06": 10.52, "HISS": 10.89, "r²SCAN": 10.83}, "at mid-gap": {"HSE06": 10.52, "HISS": 10.89, "r²SCAN": 10.83}, "at the conduction edge": {"HSE06": 10.52, "HISS": 10.89, "r²SCAN": 10.83}}, "against 4 separate atoms of interstitial H, as found at one place 7.9 Å into the Si": {"at the valence edge, where HSE06 gives that the charge +1": {"HSE06": 4.94, "r²SCAN": 5.74}, "at mid-gap, where HSE06 gives that the charge +1": {"HSE06": 7.19, "r²SCAN": 7.26}, "at the conduction edge, where HSE06 gives that the charge −1": {"HSE06": 6.66, "r²SCAN": 7.15}}}, "reaction_energy_at_mid-gap_eV": {"exchanging atoms with H₂ molecules": {"HSE06": -1.46, "HISS": -1.84, "r²SCAN": -1.49}}, "effect on the gap of Si": {"bare, it is neutral across the gap; with the passivant, it is neutral across the gap": ["HSE06", "HISS", "r²SCAN"]}, "lowest_held_charges_as_the_Fermi_level_rises_through_that_gap": {"bare": {"HSE06": ["0"], "HISS": ["0"], "TASK": ["0"], "r²SCAN": ["0"]}, "passivated": {"HSE06": ["0"], "HISS": ["0"], "r²SCAN": ["0"]}}, "charge_transition_levels_eV": {"passivated": "No deep level was found."}, "agreement_of_the_functionals": {"spread_of_the_binding_energy_at_mid-gap": "0.37 eV, or 4% of HSE06's binding energy", "all_give_the_reaction_with_the_elements_one_sign": true, "all_give_one_effect_on_the_gap": true}, "bare_at_mid-gap_in_HSE06": [{"charge": "0", "net_spin_moment_mu_B": 0, "atoms": [{"atom": "Si76", "bonds_angstrom": {"Si68": 2.342, "Si82": 2.349, "Si69": 2.385, "Si92": 2.416}, "bond_angles_degrees": [93.3, 103.1, 109.2, 109.7, 115.5, 125.1], "iao_charge": 0.01, "iao_charge_in_the_clean_stack": 0.0}, {"atom": "Si92", "bonds_angstrom": {"Si103": 2.283, "Si79": 2.373, "Si76": 2.416, "Si84": 2.522}, "bond_angles_degrees": [103.8, 108.1, 108.3, 110.4, 111.1, 114.6], "iao_charge": 0.0, "iao_charge_in_the_clean_stack": -0.09}, {"atom": "Si79", "bonds_angstrom": {"Si71": 2.315, "Si88": 2.343, "Si92": 2.373, "Si72": 2.395}, "bond_angles_degrees": [94.4, 105.0, 110.3, 110.9, 112.8, 123.4], "iao_charge": 0.0, "iao_charge_in_the_clean_stack": 0.01}, {"atom": "Si95", "bonds_angstrom": {"Si101": 2.332, "Si104": 2.344, "Si86": 2.404, "Si103": 2.429}, "bond_angles_degrees": [60.0, 88.1, 116.8, 121.0, 122.0, 128.1], "iao_charge": -0.17, "iao_charge_in_the_clean_stack": -0.12}, {"atom": "Si100", "bonds_angstrom": {"O111": 1.627, "O105": 1.732, "Si103": 2.406, "Si91": 2.46}, "bond_angles_degrees": [93.3, 94.3, 104.1, 114.0, 119.4, 127.5], "iao_charge": 0.99, "iao_charge_in_the_clean_stack": 1.0}, {"atom": "Si93", "bonds_angstrom": {"H114": 1.495, "Si88": 2.369, "Si85": 2.384, "Si102": 2.416}, "bond_angles_degrees": [100.9, 103.7, 106.4, 108.1, 113.8, 122.5], "iao_charge": 0.0, "iao_charge_in_the_clean_stack": -0.1}, {"atom": "Si103", "bonds_angstrom": {"Si92": 2.283, "Si104": 2.387, "Si100": 2.406, "Si95": 2.429}, "bond_angles_degrees": [58.3, 100.4, 105.7, 115.1, 129.1, 130.5], "iao_charge": -0.14, "iao_charge_in_the_clean_stack": 0.06}, {"atom": "H114", "bonds_angstrom": {"Si93": 1.495}, "iao_charge": -0.07, "iao_charge_in_the_clean_stack": -0.05}], "distances_across_the_defect_angstrom": {"Si92–Si79": 2.37, "Si76–Si92": 2.42, "Si76–Si79": 3.77, "Si92–Si95": 3.98, "Si76–Si95": 4.45, "Si79–Si95": 4.69}, "new_bonds_angstrom": {"Si76–Si92": 2.42, "Si79–Si92": 2.37, "Si93–H114": 1.5, "Si95–Si103": 2.43, "Si100–Si103": 2.41}, "broken_bonds_angstrom": {"Si92–Si100": 3.6, "Si93–Si103": 4.3, "Si103–H114": 3.24}, "largest_move_of_a_host_atom_angstrom": {"within 5 Å": 2.23, "beyond": 0.42}, "included_correction_for_periodic_images_eV": 0.0}], "passivated_in_HSE06": [{"charge": "0", "net_spin_moment_mu_B": 0, "atoms": [{"atom": "H235", "bonds_angstrom": {"Si76": 1.478}, "iao_charge": -0.09}, {"atom": "H236", "bonds_angstrom": {"Si92": 1.495}, "iao_charge": -0.06}, {"atom": "H237", "bonds_angstrom": {"Si79": 1.482}, "iao_charge": -0.1}, {"atom": "H238", "bonds_angstrom": {"Si95": 1.496}, "iao_charge": -0.09}, {"atom": "Si76", "bonds_angstrom": {"H235": 1.478, "Si82": 2.319, "Si69": 2.337, "Si68": 2.337}, "bond_angles_degrees": [104.9, 105.1, 109.2, 111.0, 111.2, 114.9], "iao_charge": 0.1, "iao_charge_in_the_clean_stack": 0.0}, {"atom": "Si92", "bonds_angstrom": {"H236": 1.495, "Si103": 2.343, "Si100": 2.381, "Si84": 2.395}, "bond_angles_degrees": [96.3, 97.3, 98.7, 116.5, 118.1, 120.4], "iao_charge": -0.01, "iao_charge_in_the_clean_stack": -0.09}, {"atom": "Si79", "bonds_angstrom": {"H237": 1.482, "Si88": 2.319, "Si71": 2.328, "Si72": 2.357}, "bond_angles_degrees": [102.6, 108.1, 110.2, 110.6, 112.0, 112.8], "iao_charge": 0.1, "iao_charge_in_the_clean_stack": 0.01}, {"atom": "Si95", "bonds_angstrom": {"H238": 1.496, "Si101": 2.343, "Si104": 2.399, "Si86": 2.402}, "bond_angles_degrees": [90.7, 94.7, 100.2, 113.6, 119.3, 124.6], "iao_charge": -0.04, "iao_charge_in_the_clean_stack": -0.12}], "distances_across_the_defect_angstrom": {"Si76–Si79": 4.09, "Si79–Si95": 4.33, "Si76–Si95": 4.34, "Si92–Si95": 4.44, "Si92–Si79": 4.62, "Si76–Si92": 4.7}, "new_bonds_angstrom": {"Si76–H235": 1.48, "Si79–H237": 1.48, "Si92–H236": 1.5, "Si95–H238": 1.5}, "largest_move_of_a_host_atom_angstrom": {"within 5 Å": 0.79, "beyond": 0.11}, "included_correction_for_periodic_images_eV": 0.0, "near_atoms_angstrom": {"H238": [0.85, 1.15, 0.26], "H237": [1.01, -0.38, -1.04], "H235": [-0.31, 0.92, -1.15], "Si92": [-1.25, -1.34, 1.41], "Si95": [1.85, 1.83, 1.14], "Si103": [0.96, -1.89, 1.98], "Si79": [1.81, -1.12, -2.03], "Si76": [-1.05, 1.8, -2.08], "Si100": [-2.04, 0.78, 2.15], "Si84": [-2.28, -2.33, -0.51], "Si104": [2.61, -0.2, 2.17], "O105": [-0.9, 1.88, 2.81], "Si101": [0.15, 3.06, 2.17], "H236": [-1.93, -2.14, 2.47], "Si82": [-2.33, 3.17, -0.72], "Si88": [3.16, -2.46, -0.7], "Si71": [0.36, -2.37, -3.35], "Si68": [-2.4, 0.36, -3.34], "H114": [0.79, -2.29, 3.41], "Si86": [3.09, 3.08, -0.49], "Si72": [3.13, 0.38, -3.29], "Si69": [0.42, 3.12, -3.33], "O111": [-2.79, 0.59, 3.6], "Si89": [-3.72, -3.76, 0.67], "O110": [-4.5, -1.56, 2.96], "O109": [-2.46, -4.82, 3.66]}}], "hydrogen's_vibrations_in_r²SCAN": {"charge": "0", "stretches_with_only_that_bond's_atoms_moving_per_cm": [{"bond": "Si95–H238", "length_angstrom": 1.496, "with_H": {"harmonic": 2151, "anharmonic_fundamental": 2077}, "with_D": {"harmonic": 1548, "anharmonic_fundamental": 1509}}], "harmonic_modes_of_its_H_with_all_other_atoms_held_per_cm": [541, 543, 583, 614, 635, 654, 675, 688, 2112, 2119, 2180, 2217], "their_zero_point_energy_eV": {"H": 0.841, "D": 0.595}}, "higher_forms_with_the_passivant": {"charge 0": {"r²SCAN": [{"eV_higher": 0.03, "net_spin_moment_mu_B": 0, "new_bonds_angstrom": {"Si76–H235": 1.47, "Si79–H237": 1.48, "Si92–H236": 1.48, "Si95–H238": 1.49}}]}}, "run_times": ["r²SCAN relaxation in our DFT code, 30 runs (233 to 235 atoms): 93 to 1,264 s each on 16 vCPUs (AMD EPYC, AMD EPYC 9755, Intel Xeon, Intel Xeon 6975P-C, Intel Xeon Platinum 8259CL).", "search of the defect's forms with the learned potential PET-MAD, 6 runs (233 to 237 atoms): 246 to 474 s each on 16 vCPUs (AMD EPYC).", "r²SCAN single point with a search for lower states in our DFT code, 6 runs (234 to 235 atoms): 191 to 1,253 s each on 16 vCPUs (AMD EPYC, AMD EPYC 9755, Intel Xeon, Intel Xeon 6975P-C).", "r²SCAN rough single points on the proposed forms in our DFT code, 14 runs (233 to 237 atoms): 39 to 583 s each on 16 vCPUs (AMD EPYC, AMD EPYC 9755, Intel Xeon, Intel Xeon 6975P-C).", "r²SCAN relaxation in our DFT code, 87 runs (233 to 237 atoms): 12 to 56 s each on one H100.", "relaxations with a learned potential, and not DFT, 16 runs (233 to 237 atoms): 5 to 18 s each on one shared H100.", "r²SCAN single point with a search for lower states in our DFT code, 6 runs (233 to 237 atoms): 15 to 22 s each on one H100.", "HSE06 relaxation in our DFT code, 4 runs (234 to 235 atoms): 419 to 1,246 s each on 16 vCPUs (AMD EPYC, AMD EPYC 9755).", "HSE06 single point with a search for lower states in our DFT code (234 atoms): 46 s on one H200.", "HSE06 relaxation in our DFT code, 5 runs (233 to 237 atoms): 16 to 30 s each on one H100.", "HSE06 single point with a search for lower states in our DFT code, 3 runs (233 to 237 atoms): 47 to 48 s each on one H100.", "HISS single point with a search for lower states in our DFT code, 4 runs (233 to 237 atoms): 61 to 94 s each on one H100.", "TASK single point with a search for lower states in our DFT code, 2 runs (233 atoms): 15 to 17 s each on one H100.", "TASK single point with a search for lower states in our DFT code (234 atoms): 209 s on 16 vCPUs (AMD EPYC).", "r²SCAN displacements of hydrogen in our DFT code (237 atoms): 1,731 s on 16 vCPUs (Intel Xeon 6975P-C).", "HSE06 single point with a search for lower states in our DFT code, 3 runs (235 atoms): 846 to 2,137 s each on 32 vCPUs (AMD EPYC, Intel Xeon)."]}